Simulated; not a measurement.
{"formula": "Ca2ZnAs2", "space_group": "Cmc2_1", "property": "refractive index and optical absorption", "method": {"name": "r²SCAN by independent particles, moved to HSE06's gap, without excitons, local fields, phonons or spin–orbit coupling", "program": "our DFT code", "known_error": "In our tests on 54 crystals with direct gaps over 1.2 eV, it missed the refractive index measured below the gap by 3% on average, while Abbe numbers were about a quarter too high, and absorption near the edge was often only half the measured."}, "notes": ["The onsets share the error of HSE06's gap. In our tests on 150 semiconductors to which it gave 1 to 4 eV, HSE06 missed the measured gap by 0.3 eV on average, and was up to about 1 eV too narrow in ionic ones.", "The remaining notes are on the crystal's structure and ground state.", "The gap in r²SCAN is typically 20 to 30% too narrow, by our tests."], "caution": "Some of these results are doubtful; see the notes after them.", "structure": {"cell": {"a": 4.188, "b": 15.888, "c": 7.13}, "sites": [["Ca", "4a", 0, 0.0303, 0], ["Ca", "4a", 0, 0.2037, 0.3334], ["Zn", "4a", 0, 0.4063, 0.1542], ["As", "4a", 0, 0.1706, 0.7426], ["As", "4a", 0, 0.4361, 0.7914]], "relaxed_in": "r²SCAN", "starting_structure": "a calculated one, made by putting other elements into a structure from the Materials Project or the Crystallography Open Database and relaxing it with the learned potential PET-OMat"}, "values": {"refractive_index_at_long_wavelengths": 3.0, "electronic_permittivity": 9.03, "refractive_index_at_589_nm": 3.53, "refractive_index_at_589_nm_by_polarisation": {"along a": 3.53, "along b": 3.59, "along c": 3.46}, "birefringence_at_long_wavelengths": 0.045, "birefringence_at_589_nm": 0.135, "abbe_number": null, "onset_of_direct_absorption_at_1_per_μm_eV": 1.77, "onset_above_band_gap_eV": 0.21, "onset_of_direct_absorption_at_10_per_μm_eV": 2.63, "direct_absorption_at_589_nm_per_μm": 3.5, "efficiency_of_an_ideal_solar_cell_0.5_μm_thick_by_direct_absorption_percent": 24.1}, "ground_state": {"method": "r²SCAN", "program": "our DFT code", "energy_above_hull_meV_per_atom": 0, "magnetic_order": "none"}, "notes_on_the_results": {"notes": ["Every transition is moved up by 0.31 eV, which makes the least direct gap 1.64 eV, as in HSE06. The band gap in HSE06 is 1.56 eV, and without phonons nothing is absorbed between the two.", "The transition across r²SCAN's least direct gap, at Γ, is weak: its Kane energy 2|p|²/m is 0.56 eV, as a mean over polarisations (1.7 along a, 0.00 along b and 0.00 along c). The first transition at that point whose mean Kane energy is 1 eV or more lies 0.10 eV higher.", "Some polarisation reaches 1 per μm at 1.72 eV, and at 2.07 eV all of them do, a spread of 0.35 eV. By axis, it is first reached at 2.07 eV along a, 1.72 eV along b and 1.78 eV along c.", "Up to 9 eV, the mean ε₂, smoothed, has a peak of 16 at 3.5 eV.", "Light of 589 nm lies above the direct gap, so the index there is the real part of a complex one, which we haven't tested and which can change fast with the wavelength. The mean index rises by 0.3214 from 656 to 486 nm, for an Abbe number of 7.9, which doesn't count, since the crystal absorbs at or near those wavelengths.", "Sunlight (AM1.5G) offers 26.9 mA/cm² above the band gap of 1.56 eV, of which a film 500 nm thick on a mirror, with no reflection at its front, absorbs 20.8 by direct transitions. With only the radiative loss of a perfect absorber with that gap, a film's efficiency would be 24.1%.", "Spin–orbit coupling, which is left out, narrows the band gap by 0.06 eV, and may move the onsets by as much.", "The remaining notes are on the crystal's structure and ground state.", "Only estimates put some other structures of this formula higher, so one may still be lower. They rest partly on a stored DFT result in ABINIT's r²SCAN, shifted by a fit to the scale of our DFT code's r²SCAN, and partly on a structure that a learned potential relaxed, and DFT didn't."]}, "run_times": {"this_property": ["Our DFT code, HSE06 single point with band energies (10 atoms, 80 k-points, bands at 1 k-point): 52 s on 16 vCPUs (AMD EPYC).", "Our DFT code, r²SCAN single point with independent-particle optics, 2 runs (10 atoms, 80 k-points): 23 s (1 k-point for the optics, 36 empty bands) and 4.8 min (65 empty bands) on 4 vCPUs (AMD EPYC).", "Together these used 35 vCPU-minutes."]}}